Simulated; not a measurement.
{"material": "amorphous SiO₂/largely crystalline HfO₂ with an oxide layer of 75% V and 25% Ge", "family": "dipole layers between amorphous silica and largely crystalline hafnia", "design": {"dopant": "Ge", "codopant": "V", "share": 75}, "added_cations_1e14_per_cm2": {"Ge": 1.81, "V": 5.44}, "method": "Learned potentials made this structure. NEP89 quenched the two films, and PET-MAD relaxed them, and then, with every mass set to 25 u, melted the middle of the stack at 5000 K, held it at 3200 K for 4.5 ps, cooled it to 1400 K in 9 ps and then to 100 K, and relaxed it. r²SCAN at 500 eV (PAW, Γ point, dipole correction) then relaxed it for up to 12 steps, towards 0.12 eV/Å. Atoms tagged 0 stayed where the potentials put them, and those tagged 2 moved as one body. The undoped stacks' and crystalline oxides' values were calculated beforehand in the DFT code, with the same PAW files. A threshold shift is the vacuum step of a blank, which is the same stack with a layer of HfO₂, less this stack's.", "check_against_measurements": "This method missed its check: for six elements, differences between mean shifts were 0.32 V off, where 0.25 was allowed and predicting no change gives 0.44. That supports a large change's direction, and not its size. The other quantities are unchecked. No measured shift was compared for Ge. No measured shift was compared for V.", "limits": "There is no silicon channel, gate metal or fixed charge, and the layer was put at the interface by hand. The potentials have no explicit long-range electrostatics. PET-MAD's energies favour large dipoles more than r²SCAN's do, so it probably exaggerates differences between layers. The slab's free faces can set its gap. The melt's height is fixed by an assumed volume for each oxide, which the added thickness mostly repeats.", "note": "This is one small glass. Its step scatters from glass to glass by 0.6 to 1.2 V, depending on the layer, so only the mean of many is a prediction. A state's shares are as the DFT code divides it among the atoms, and another division would give other shares.", "zero_of_the_shifts": "The blank only adds HfO₂ to HfO₂, which should shift nothing, yet its vacuum step lies 0.26 ± 0.05 V from that of the stack with no layer, for an unknown cause. So the zero of these shifts is unsure by about that much, and those from the blank were mostly more negative than the measured ones.", "threshold_shift_of_all_cells_V": {"mean": -0.283, "standard_error": 0.065, "cells": 126, "mean_from_the_stack_with_no_layer": -0.012}, "r2SCAN": {"vacuum_step_hafnia_less_silica_eV": -1.448, "slab_gap_eV": 2.211, "highest_filled_state_shares": {"Si": 0.0, "O": 0.95, "Hf": 0.05, "V": 0.0, "Ge": 0.0}, "lowest_empty_state_shares": {"Si": 0.0, "O": 0.24, "Hf": 0.03, "V": 0.73, "Ge": 0.01}, "threshold_shift_V": 0.052, "largest_force_left_eV_per_angstrom": 0.177, "dopants": {"Ge": {"effective_coordination_number": 3.98, "oxygen_bond_angstrom": 1.754, "share_of_its_oxygens_on_Si": 0.25, "share_of_its_oxygens_on_Hf": 0.38}, "V": {"effective_coordination_number": 3.75, "oxygen_bond_angstrom": 1.712, "share_of_its_oxygens_on_Si": 0.17, "share_of_its_oxygens_on_Hf": 0.54}}, "Si_O_Si_bridges": 45, "oxygens_on_one_Si": 6, "O_O_bonds": 0}, "structure_from_the_learned_potentials": {"cell_angstrom": [10.5, 10.5, 30.0], "elements": "Si O O Si O O O O O O O O O O Si O O O O Si O Si O Si O O O Si O O Si O Si Si O O O O O Si O O Si Si Si Si Si O O O O O O Si Si O O O Si Si Si Si O O O O O O Si Si O O O O Hf O O Hf Hf O O Hf O O O O O Hf Hf O O Hf Hf O O Hf O O O O O Hf O O O Hf Hf Hf O O Hf O O O Hf O O O O O O O O Hf O Hf Hf Hf Hf O O O O O O O O Hf Hf Hf Hf O O O O O O O O O O V O V O O O O Ge O O O V V V Ge O V O O O", "tags": "100111110011010010000000101011011001100100010100000110010011110011111001221221222221111112221121211121212221121212221122112211212111221212221111111111111111111111111111111", "positions_angstrom": [[5.478, 5.087, 9.97], [6.033, 1.217, 6.421], [3.886, 8.082, 8.737], [0.853, 2.393, 13.178], [7.738, 2.484, 11.552], [0.86, 6.402, 11.988], [9.974, 0.253, 10.109], [4.881, 3.652, 10.371], [4.447, 2.524, 8.147], [1.002, 2.716, 5.384], [3.144, 4.173, 12.143], [7.482, 1.934, 14.066], [8.086, 0.843, 8.106], [1.477, 7.836, 9.857], [3.244, 1.565, 8.677], [6.092, 9.52, 7.953], [0.712, 3.738, 12.289], [9.304, 9.105, 8.155], [6.905, 5.936, 6.149], [1.547, 9.244, 5.988], [5.449, 5.414, 8.4], [9.769, 4.477, 8.616], [0.288, 3.91, 7.516], [2.596, 6.413, 6.111], [6.583, 0.182, 12.384], [10.462, 9.365, 5.708], [7.71, 9.519, 10.291], [6.982, 0.121, 7.123], [3.374, 10.169, 14.004], [4.689, 6.273, 10.719], [2.14, 1.703, 5.999], [9.065, 4.855, 11.778], [4.557, 7.234, 12.011], [4.805, 9.402, 8.924], [7.857, 9.764, 6.055], [8.84, 3.44, 9.456], [3.082, 7.949, 11.932], [8.753, 5.523, 7.926], [1.642, 5.239, 5.513], [3.727, 2.939, 11.208], [5.622, 3.816, 6.248], [9.032, 7.354, 6.092], [8.516, 5.862, 6.362], [7.757, 1.269, 12.624], [4.952, 2.414, 6.597], [10.426, 0.028, 11.67], [9.152, 8.893, 6.52], [4.192, 6.049, 6.091], [2.104, 0.169, 5.447], [2.278, 7.878, 5.406], [9.487, 4.816, 5.501], [2.793, 2.167, 10.112], [0.582, 9.065, 11.931], [5.515, 5.344, 6.764], [2.284, 7.912, 8.488], [5.135, 9.747, 10.432], [2.138, 6.531, 7.666], [2.01, 1.713, 7.635], [8.747, 10.22, 9.195], [1.516, 7.811, 11.47], [0.151, 5.025, 11.465], [8.127, 3.898, 10.856], [3.814, 0.082, 8.515], [1.738, 9.137, 7.591], [0.258, 5.046, 9.828], [9.09, 0.324, 12.568], [6.976, 4.96, 10.504], [4.251, 1.731, 12.161], [6.435, 9.479, 11.331], [0.465, 4.179, 5.926], [3.65, 2.209, 5.649], [5.94, 8.12, 12.091], [7.306, 10.138, 24.55], [2.058, 3.126, 24.567], [7.28, 8.35, 20.259], [2.058, 10.131, 24.555], [4.501, 6.624, 24.616], [2.35, 1.601, 20.585], [5.93, 3.127, 23.076], [9.745, 3.13, 24.613], [7.305, 3.134, 24.543], [0.685, 10.132, 23.083], [9.747, 6.634, 24.607], [0.916, 10.334, 20.87], [8.102, 6.527, 20.098], [6.505, 10.284, 20.885], [1.447, 6.313, 16.81], [1.856, 8.118, 17.642], [9.418, 5.156, 20.62], [2.058, 6.634, 24.566], [4.501, 3.121, 24.611], [0.687, 3.133, 23.092], [2.152, 5.118, 20.367], [8.658, 3.336, 20.063], [10.07, 4.881, 22.798], [7.241, 5.233, 17.132], [2.094, 8.379, 22.604], [3.269, 9.136, 18.65], [7.038, 9.296, 18.493], [2.278, 2.42, 14.01], [7.342, 8.381, 22.598], [3.26, 8.182, 20.582], [10.069, 8.383, 22.792], [3.609, 6.335, 21.063], [2.097, 4.884, 22.61], [8.6, 8.382, 24.18], [3.35, 1.374, 24.189], [7.41, 1.653, 20.488], [10.048, 1.516, 16.846], [7.344, 4.889, 22.594], [4.94, 3.353, 19.298], [4.501, 10.124, 24.614], [3.164, 8.327, 16.014], [9.747, 10.132, 24.606], [8.597, 1.382, 24.177], [7.341, 1.382, 22.592], [9.166, 9.157, 20.366], [5.246, 8.239, 20.061], [10.069, 1.385, 22.793], [4.814, 1.375, 22.792], [3.418, 3.341, 20.623], [0.44, 10.204, 15.097], [4.819, 4.878, 22.801], [3.35, 8.374, 24.189], [5.557, 8.811, 14.916], [5.052, 10.196, 19.088], [8.597, 4.881, 24.181], [9.905, 2.938, 18.419], [5.932, 10.127, 23.081], [0.923, 3.137, 21.049], [3.26, 4.785, 15.353], [8.823, 4.137, 17.343], [2.094, 1.386, 22.604], [4.818, 8.375, 22.798], [0.533, 6.297, 21.084], [7.307, 6.633, 24.56], [5.147, 3.73, 13.679], [0.688, 6.632, 23.089], [5.936, 6.628, 23.086], [3.353, 4.875, 24.194], [6.962, 9.064, 16.463], [6.029, 4.794, 18.567], [3.698, 0.043, 20.635], [3.22, 4.661, 18.439], [1.131, 1.438, 18.874], [4.782, 1.542, 15.093], [6.02, 1.578, 19.033], [6.085, 3.113, 20.981], [2.055, 7.096, 19.31], [0.254, 4.67, 19.148], [5.11, 10.043, 16.984], [3.885, 4.708, 13.696], [6.393, 4.157, 15.741], [2.184, 1.714, 17.468], [2.464, 0.48, 16.47], [1.537, 3.275, 16.868], [3.623, 1.82, 18.428], [0.279, 9.28, 18.215], [2.379, 4.873, 16.897], [4.499, 6.312, 13.358], [7.341, 7.149, 16.637], [8.352, 10.119, 15.589], [10.225, 10.157, 19.587], [6.338, 2.464, 15.305], [9.764, 0.733, 15.352], [3.649, 1.362, 13.746], [10.142, 2.156, 14.205], [4.166, 9.551, 15.497], [9.118, 1.032, 19.351], [6.914, 1.758, 16.595], [0.995, 1.147, 12.127]]}, "structure_after_r2SCAN": {"cell_angstrom": [10.5, 10.5, 30.0], "elements": "Si O O Si O O O O O O O O O O Si O O O O Si O Si O Si O O O Si O O Si O Si Si O O O O O Si O O Si Si Si Si Si O O O O O O Si Si O O O Si Si Si Si O O O O O O Si Si O O O O Hf O O Hf Hf O O Hf O O O O O Hf Hf O O Hf Hf O O Hf O O O O O Hf O O O Hf Hf Hf O O Hf O O O Hf O O O O O O O O Hf O Hf Hf Hf Hf O O O O O O O O Hf Hf Hf Hf O O O O O O O O O O V O V O O O O Ge O O O V V V Ge O V O O O", "tags": "100111110011010010000000101011011001100100010100000110010011110011111001221221222221111112221121211121212221121212221122112211212111221212221111111111111111111111111111111", "positions_angstrom": [[5.54, 5.088, 9.971], [6.033, 1.217, 6.421], [3.886, 8.082, 8.737], [1.041, 2.324, 13.136], [7.748, 2.453, 11.529], [0.916, 6.364, 11.972], [10.024, 0.253, 10.066], [4.968, 3.642, 10.356], [4.447, 2.524, 8.147], [1.002, 2.716, 5.384], [3.356, 4.087, 12.288], [7.639, 1.893, 14.069], [8.086, 0.843, 8.106], [1.45, 7.815, 9.836], [3.244, 1.565, 8.677], [6.092, 9.52, 7.953], [0.878, 3.699, 12.28], [9.304, 9.105, 8.155], [6.905, 5.936, 6.149], [1.547, 9.244, 5.988], [5.449, 5.414, 8.4], [9.769, 4.477, 8.616], [0.288, 3.91, 7.516], [2.596, 6.413, 6.111], [6.665, 0.154, 12.404], [10.462, 9.365, 5.708], [7.746, 9.535, 10.283], [6.982, 0.121, 7.123], [4.162, 10.193, 14.12], [4.721, 6.247, 10.735], [2.14, 1.703, 5.999], [9.156, 4.735, 11.815], [4.565, 7.281, 11.962], [4.805, 9.402, 8.924], [7.857, 9.764, 6.055], [8.847, 3.426, 9.444], [3.098, 8.001, 11.846], [8.753, 5.523, 7.926], [1.642, 5.239, 5.513], [3.877, 2.898, 11.246], [5.622, 3.816, 6.248], [9.032, 7.354, 6.092], [8.516, 5.862, 6.362], [7.836, 1.25, 12.611], [4.952, 2.414, 6.597], [10.482, 0.017, 11.62], [9.152, 8.893, 6.52], [4.192, 6.049, 6.091], [2.104, 0.169, 5.447], [2.278, 7.878, 5.406], [9.487, 4.816, 5.501], [2.897, 2.145, 10.163], [0.579, 9.033, 11.909], [5.515, 5.344, 6.764], [2.284, 7.912, 8.488], [5.17, 9.796, 10.417], [2.138, 6.531, 7.666], [2.01, 1.713, 7.635], [8.768, 10.233, 9.183], [1.522, 7.791, 11.443], [0.229, 4.963, 11.47], [8.16, 3.873, 10.861], [3.814, 0.082, 8.515], [1.738, 9.137, 7.591], [0.272, 5.018, 9.83], [9.175, 0.337, 12.528], [7.046, 4.986, 10.513], [4.463, 1.723, 12.196], [6.469, 9.501, 11.31], [0.465, 4.179, 5.926], [3.65, 2.209, 5.649], [5.963, 8.132, 12.032], [7.963, 10.158, 24.59], [2.716, 3.147, 24.607], [7.926, 8.363, 20.335], [2.716, 10.151, 24.595], [5.159, 6.644, 24.656], [3.009, 1.624, 20.615], [6.588, 3.147, 23.116], [10.403, 3.151, 24.653], [7.963, 3.154, 24.583], [1.343, 10.152, 23.123], [10.405, 6.654, 24.647], [1.546, 10.337, 20.929], [8.724, 6.541, 20.24], [7.155, 10.3, 20.93], [2.09, 6.313, 16.859], [2.508, 8.105, 17.7], [10.052, 5.162, 20.696], [2.715, 6.654, 24.606], [5.159, 3.142, 24.651], [1.345, 3.153, 23.132], [2.802, 5.131, 20.409], [9.307, 3.346, 20.111], [10.728, 4.902, 22.838], [7.932, 5.161, 17.041], [2.752, 8.399, 22.643], [3.956, 9.112, 18.67], [7.614, 9.264, 18.536], [2.429, 2.207, 14.0], [8.0, 8.401, 22.638], [3.905, 8.196, 20.637], [10.726, 8.403, 22.832], [4.234, 6.352, 21.131], [2.755, 4.904, 22.65], [9.258, 8.402, 24.22], [4.007, 1.394, 24.228], [8.038, 1.677, 20.515], [10.985, 1.466, 16.886], [8.001, 4.909, 22.634], [5.569, 3.33, 19.27], [5.158, 10.144, 24.654], [3.844, 8.224, 16.084], [10.404, 10.152, 24.646], [9.254, 1.402, 24.217], [7.998, 1.402, 22.632], [9.799, 9.19, 20.372], [5.891, 8.239, 20.149], [10.727, 1.405, 22.833], [5.472, 1.395, 22.832], [4.075, 3.352, 20.643], [0.934, 10.211, 14.93], [5.477, 4.898, 22.841], [4.007, 8.394, 24.229], [6.277, 8.599, 15.002], [5.701, 10.172, 19.118], [9.255, 4.902, 24.22], [10.592, 2.966, 18.473], [6.589, 10.148, 23.121], [1.574, 3.167, 21.071], [3.84, 4.675, 15.396], [9.457, 3.976, 17.288], [2.751, 1.407, 22.644], [5.475, 8.396, 22.838], [1.18, 6.305, 21.13], [7.965, 6.653, 24.599], [5.683, 4.084, 13.42], [1.346, 6.652, 23.129], [6.594, 6.648, 23.126], [4.01, 4.895, 24.234], [7.644, 8.976, 16.541], [6.689, 4.703, 18.442], [4.344, 0.054, 20.658], [3.884, 4.705, 18.478], [1.746, 1.384, 18.976], [4.977, 2.106, 15.094], [6.63, 1.546, 19.071], [6.723, 3.133, 20.986], [2.689, 7.119, 19.373], [0.855, 4.716, 19.183], [5.759, 10.06, 16.934], [4.264, 4.773, 13.678], [7.038, 4.463, 15.449], [2.684, 1.641, 17.468], [3.012, 0.385, 16.509], [2.101, 3.311, 17.018], [4.147, 1.851, 18.416], [0.939, 9.297, 18.254], [2.999, 4.86, 16.956], [4.457, 6.478, 13.372], [8.185, 7.109, 16.753], [8.921, 10.26, 15.831], [10.882, 10.193, 19.613], [6.651, 2.764, 15.231], [10.358, 0.75, 15.446], [3.97, 1.401, 13.838], [10.37, 2.12, 14.238], [4.888, 9.392, 15.538], [9.741, 1.043, 19.342], [7.12, 2.18, 16.628], [1.08, 1.113, 12.048]]}, "run_times": ["melt and quench of 2 cells with the learned potential PET-MAD, 64 runs (171 atoms): 2,425 to 5,981 s each on 4 vCPUs (AMD EPYC, Intel Xeon).", "r²SCAN relaxation, 128 runs (171 atoms): 120 to 1,253 s each on 16 vCPUs (AMD EPYC, Intel Xeon).", "HSE06 single point, 4 runs (171 atoms): 640 to 1,909 s each on 16 vCPUs (AMD EPYC, Intel Xeon)."]}